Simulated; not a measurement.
{"series": "infrared bands: on β-Si₃N₄(0001) with 6.0 NH₂ and 6.0 NH per nm²: SiMe₃Cl binds at N–H and loses L as HL", "what_changes": "which ligand L reacts", "about": "These values are gathered from the members' own records, and the series may have further members that aren't given here. A pair of members is compared in the methods that have both. The methods disagree on it if two put it in opposite orders, each by more than any stated margin, and it's otherwise too close to tell if one is within that margin. Signs are counted likewise. A percentage is null where the mean size is within the margin. Agreement between methods doesn't show that they're right.", "quantities": [{"quantity": "the harmonic wavenumber of the mean N–H stretch of hydrogen-bonded NH on A and M, after the step, in cm⁻¹", "methods_and_checks": ["Plane-wave PAW DFT on slabs in VASP 6.6.1, with each method's force constants at its own minimum, for the atoms around the named group alone. In the quantity's name, M stands for an added group's central atom, A for one of the face's own atoms other than C, N, O or a chalcogen, and Hal for a halogen. A mean is over r²SCAN+rVV10's modes of that motion, by our code's assignment, whatever their phase or intensity, so neither it nor a highest mode need be where a member's band peaks. The other methods' modes are matched to those. Anharmonicity, which these values lack, lowers a stretch of H by about 4%, or more if it's hydrogen-bonded. Against 27 measured bands of groups on oxides and nitrides, mostly as powders or films, r²SCAN+rVV10's wavenumbers (with anharmonicity for stretches of H, and otherwise harmonic) are a median 1.5% off, or 27 cm⁻¹, with 11 too high. 25 are within 6%, and the worst is 9% off. Of 24 differences of 20 cm⁻¹ or more between like bands, 19 have the right sign, and their median error is 60%. 2 more measured bands couldn't be matched with a calculated one. 1 hadn't finished, and couldn't turn the verdict. That missed our marks, which were a median of 2.5%, nine in ten within 6%, four signs in five, and differences to 50%."], "members": [{"member": "Cl", "note": "Here it's the mean N–H stretch of hydrogen-bonded NH on two Si.", "r²SCAN+rVV10": 3272.0, "rev-vdW-DF2": 3154.0, "PBEsol": 3058.0}, {"member": "Me", "note": "Here it's the mean N–H stretch of hydrogen-bonded NH on two Si.", "r²SCAN+rVV10": 3161.0, "rev-vdW-DF2": 3045.0, "PBEsol": 2939.0, "HSE06-D3(BJ)": 3215.0}], "agreement": {"margin": 10.0, "all methods": {"on_each_member's_sign": {"agree": 2, "disagree": 0}, "on_each_pair's_order": {"agree": 1, "disagree": 0}}, "rev-vdW-DF2 against r²SCAN+rVV10": {"on_each_member's_sign": {"agree": 2, "disagree": 0}, "on_each_pair's_order": {"agree": 1, "disagree": 0}, "mean_difference": -117.0, "mean_absolute_difference_as_percent_of_the_mean_size": 3.6, "mean_absolute_difference_in_changes_between_members_as_percent_of_their_mean_size": 1.8}, "PBEsol against r²SCAN+rVV10": {"on_each_member's_sign": {"agree": 2, "disagree": 0}, "on_each_pair's_order": {"agree": 1, "disagree": 0}, "mean_difference": -218.0, "mean_absolute_difference_as_percent_of_the_mean_size": 6.8, "mean_absolute_difference_in_changes_between_members_as_percent_of_their_mean_size": 7.2}}}, {"quantity": "the harmonic wavenumber of the mean C–H stretch of CH₃ on M, after the step, in cm⁻¹", "methods_and_checks": ["Plane-wave PAW DFT on slabs in VASP 6.6.1, with each method's force constants at its own minimum, for the atoms around the named group alone. In the quantity's name, M stands for an added group's central atom, A for one of the face's own atoms other than C, N, O or a chalcogen, and Hal for a halogen. A mean is over r²SCAN+rVV10's modes of that motion, by our code's assignment, whatever their phase or intensity, so neither it nor a highest mode need be where a member's band peaks. The other methods' modes are matched to those. Anharmonicity, which these values lack, lowers a stretch of H by about 4%, or more if it's hydrogen-bonded. Against 27 measured bands of groups on oxides and nitrides, mostly as powders or films, r²SCAN+rVV10's wavenumbers (with anharmonicity for stretches of H, and otherwise harmonic) are a median 1.5% off, or 27 cm⁻¹, with 11 too high. 25 are within 6%, and the worst is 9% off. Of 24 differences of 20 cm⁻¹ or more between like bands, 19 have the right sign, and their median error is 60%. 2 more measured bands couldn't be matched with a calculated one. 1 hadn't finished, and couldn't turn the verdict. That missed our marks, which were a median of 2.5%, nine in ten within 6%, four signs in five, and differences to 50%."], "members": [{"member": "Cl", "note": "Here it's the mean C–H stretch of CH₃ on Si.", "r²SCAN+rVV10": 3061.0, "rev-vdW-DF2": 2976.0, "PBEsol": 2999.0}, {"member": "Me", "note": "Here it's the mean C–H stretch of CH₃ on Si.", "r²SCAN+rVV10": 3074.0, "rev-vdW-DF2": 2991.0, "PBEsol": 3010.0, "HSE06-D3(BJ)": 3103.0}], "agreement": {"margin": 10.0, "all methods": {"on_each_member's_sign": {"agree": 2, "disagree": 0}, "on_each_pair's_order": {"agree": 1, "disagree": 0}}, "rev-vdW-DF2 against r²SCAN+rVV10": {"on_each_member's_sign": {"agree": 2, "disagree": 0}, "on_each_pair's_order": {"agree": 1, "disagree": 0}, "mean_difference": -84.0, "mean_absolute_difference_as_percent_of_the_mean_size": 2.7, "mean_absolute_difference_in_changes_between_members_as_percent_of_their_mean_size": 15.4}, "PBEsol against r²SCAN+rVV10": {"on_each_member's_sign": {"agree": 2, "disagree": 0}, "on_each_pair's_order": {"agree": 1, "disagree": 0}, "mean_difference": -63.0, "mean_absolute_difference_as_percent_of_the_mean_size": 2.1, "mean_absolute_difference_in_changes_between_members_as_percent_of_their_mean_size": 15.4}}}, {"quantity": "the harmonic wavenumber of the highest heavy-atom stretch of NH on A and M, after the step, in cm⁻¹", "methods_and_checks": ["Plane-wave PAW DFT on slabs in VASP 6.6.1, with each method's force constants at its own minimum, for the atoms around the named group alone. In the quantity's name, M stands for an added group's central atom, A for one of the face's own atoms other than C, N, O or a chalcogen, and Hal for a halogen. A mean is over r²SCAN+rVV10's modes of that motion, by our code's assignment, whatever their phase or intensity, so neither it nor a highest mode need be where a member's band peaks. The other methods' modes are matched to those. Anharmonicity, which these values lack, lowers a stretch of H by about 4%, or more if it's hydrogen-bonded. Against 27 measured bands of groups on oxides and nitrides, mostly as powders or films, r²SCAN+rVV10's wavenumbers (with anharmonicity for stretches of H, and otherwise harmonic) are a median 1.5% off, or 27 cm⁻¹, with 11 too high. 25 are within 6%, and the worst is 9% off. Of 24 differences of 20 cm⁻¹ or more between like bands, 19 have the right sign, and their median error is 60%. 2 more measured bands couldn't be matched with a calculated one. 1 hadn't finished, and couldn't turn the verdict. That missed our marks, which were a median of 2.5%, nine in ten within 6%, four signs in five, and differences to 50%."], "members": [{"member": "Cl", "note": "Here it's the highest heavy-atom stretch of NH on two Si.", "r²SCAN+rVV10": 998.0, "rev-vdW-DF2": 966.0, "PBEsol": 971.0}, {"member": "Me", "note": "Here it's the highest heavy-atom stretch of NH on two Si.", "r²SCAN+rVV10": 1015.0, "rev-vdW-DF2": 984.0, "PBEsol": 989.0, "HSE06-D3(BJ)": 1032.0}], "agreement": {"margin": 10.0, "all methods": {"on_each_member's_sign": {"agree": 2, "disagree": 0}, "on_each_pair's_order": {"agree": 1, "disagree": 0}}, "rev-vdW-DF2 against r²SCAN+rVV10": {"on_each_member's_sign": {"agree": 2, "disagree": 0}, "on_each_pair's_order": {"agree": 1, "disagree": 0}, "mean_difference": -31.5, "mean_absolute_difference_as_percent_of_the_mean_size": 3.1, "mean_absolute_difference_in_changes_between_members_as_percent_of_their_mean_size": 5.9}, "PBEsol against r²SCAN+rVV10": {"on_each_member's_sign": {"agree": 2, "disagree": 0}, "on_each_pair's_order": {"agree": 1, "disagree": 0}, "mean_difference": -26.5, "mean_absolute_difference_as_percent_of_the_mean_size": 2.6, "mean_absolute_difference_in_changes_between_members_as_percent_of_their_mean_size": 5.9}}}, {"quantity": "the harmonic wavenumber of the mean umbrella of CH₃ on M, after the step, in cm⁻¹", "methods_and_checks": ["Plane-wave PAW DFT on slabs in VASP 6.6.1, with each method's force constants at its own minimum, for the atoms around the named group alone. In the quantity's name, M stands for an added group's central atom, A for one of the face's own atoms other than C, N, O or a chalcogen, and Hal for a halogen. A mean is over r²SCAN+rVV10's modes of that motion, by our code's assignment, whatever their phase or intensity, so neither it nor a highest mode need be where a member's band peaks. The other methods' modes are matched to those. Anharmonicity, which these values lack, lowers a stretch of H by about 4%, or more if it's hydrogen-bonded. Against 27 measured bands of groups on oxides and nitrides, mostly as powders or films, r²SCAN+rVV10's wavenumbers (with anharmonicity for stretches of H, and otherwise harmonic) are a median 1.5% off, or 27 cm⁻¹, with 11 too high. 25 are within 6%, and the worst is 9% off. Of 24 differences of 20 cm⁻¹ or more between like bands, 19 have the right sign, and their median error is 60%. 2 more measured bands couldn't be matched with a calculated one. 1 hadn't finished, and couldn't turn the verdict. That missed our marks, which were a median of 2.5%, nine in ten within 6%, four signs in five, and differences to 50%."], "members": [{"member": "Cl", "note": "Here it's the mean umbrella of CH₃ on Si.", "r²SCAN+rVV10": 1256.0, "rev-vdW-DF2": 1230.0, "PBEsol": 1200.0}, {"member": "Me", "note": "Here it's the mean umbrella of CH₃ on Si.", "r²SCAN+rVV10": 1264.0, "rev-vdW-DF2": 1236.0, "PBEsol": 1206.0, "HSE06-D3(BJ)": 1273.0}], "agreement": {"margin": 10.0, "all methods": {"on_each_member's_sign": {"agree": 2, "disagree": 0}, "on_each_pair's_order": {"agree": 0, "disagree": 0, "too_close_to_tell": 1}}, "rev-vdW-DF2 against r²SCAN+rVV10": {"on_each_member's_sign": {"agree": 2, "disagree": 0}, "on_each_pair's_order": {"agree": 0, "disagree": 0, "too_close_to_tell": 1}, "mean_difference": -27.0, "mean_absolute_difference_as_percent_of_the_mean_size": 2.1, "mean_absolute_difference_in_changes_between_members_as_percent_of_their_mean_size": null}, "PBEsol against r²SCAN+rVV10": {"on_each_member's_sign": {"agree": 2, "disagree": 0}, "on_each_pair's_order": {"agree": 0, "disagree": 0, "too_close_to_tell": 1}, "mean_difference": -57.0, "mean_absolute_difference_as_percent_of_the_mean_size": 4.5, "mean_absolute_difference_in_changes_between_members_as_percent_of_their_mean_size": null}}}]}